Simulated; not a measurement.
{"material": "amorphous SiO₂/largely crystalline HfO₂ with an oxide layer of 75% Pa and 25% Nb", "family": "dipole layers between amorphous silica and largely crystalline hafnia", "design": {"dopant": "Nb", "codopant": "Pa", "share": 75}, "added_cations_1e14_per_cm2": {"Nb": 1.81, "Pa": 5.44}, "method": "Learned potentials made this structure. NEP89 quenched the two films, and PET-MAD relaxed them, and then, with every mass set to 25 u, melted the middle of the stack at 5000 K, held it at 3200 K for 4.5 ps, cooled it to 1400 K in 9 ps and then to 100 K, and relaxed it. r²SCAN at 500 eV (PAW, Γ point, dipole correction) then relaxed it for up to 12 steps, towards 0.12 eV/Å. Atoms tagged 0 stayed where the potentials put them, and those tagged 2 moved as one body. The undoped stacks' and crystalline oxides' values were calculated beforehand in the DFT code, with the same PAW files. A threshold shift is the vacuum step of a blank, which is the same stack with a layer of HfO₂, less this stack's.", "check_against_measurements": "This method missed its check: for six elements, differences between mean shifts were 0.32 V off, where 0.25 was allowed and predicting no change gives 0.44. That supports a large change's direction, and not its size. The other quantities are unchecked. No measured shift was compared for Nb. No measured shift was compared for Pa.", "limits": "There is no silicon channel, gate metal or fixed charge, and the layer was put at the interface by hand. The potentials have no explicit long-range electrostatics. PET-MAD's energies favour large dipoles more than r²SCAN's do, so it probably exaggerates differences between layers. The slab's free faces can set its gap. The melt's height is fixed by an assumed volume for each oxide, which the added thickness mostly repeats.", "note": "This is one small glass. Its step scatters from glass to glass by 0.6 to 1.2 V, depending on the layer, so only the mean of many is a prediction. A state's shares are as the DFT code divides it among the atoms, and another division would give other shares.", "zero_of_the_shifts": "The blank only adds HfO₂ to HfO₂, which should shift nothing, yet its vacuum step lies 0.26 ± 0.05 V from that of the stack with no layer, for an unknown cause. So the zero of these shifts is unsure by about that much, and those from the blank were mostly more negative than the measured ones. This layer's mean shift is negative from the blank and positive from the stack with no layer, so the calculation doesn't show which way it moves a threshold.", "threshold_shift_of_all_cells_V": {"mean": -0.155, "standard_error": 0.06, "cells": 128, "mean_from_the_stack_with_no_layer": 0.11}, "r2SCAN": {"vacuum_step_hafnia_less_silica_eV": -1.978, "slab_gap_eV": 2.808, "highest_filled_state_shares": {"O": 0.94, "Si": 0.02, "Hf": 0.02, "Pa": 0.02, "Nb": 0.01}, "lowest_empty_state_shares": {"O": 0.15, "Si": 0.0, "Hf": 0.02, "Pa": 0.83, "Nb": 0.0}, "threshold_shift_V": 0.98, "largest_force_left_eV_per_angstrom": 0.083, "dopants": {"Nb": {"effective_coordination_number": 5.37, "oxygen_bond_angstrom": 1.94, "share_of_its_oxygens_on_Si": 0.55, "share_of_its_oxygens_on_Hf": 0.18}, "Pa": {"effective_coordination_number": 4.83, "oxygen_bond_angstrom": 2.151, "share_of_its_oxygens_on_Si": 0.19, "share_of_its_oxygens_on_Hf": 0.54}}, "Si_O_Si_bridges": 42, "oxygens_on_one_Si": 12, "O_O_bonds": 0}, "structure_from_the_learned_potentials": {"cell_angstrom": [10.5, 10.5, 30.0], "elements": "O O Si Si Si Si O Si O O O Si O O O O O O O O Si Si Si Si O O O O O O O Si O O O O O O Si O Si O O O Si Si Si Si O O Si Si Si O O O Si O O O O O O Si Si Si O O O O O O Hf O O O Hf O Hf O O Hf Hf O Hf O O O O Hf O Hf Hf O O O O O O O O O O O O O O O O Hf O O Hf Hf O Hf O O O O Hf Hf Hf O Hf Hf Hf Hf O O O O O O Hf O O O O Hf Hf O O Hf Pa O O O O O Nb O O O Pa O Pa Pa O O O O Pa O O Nb O O O O Pa O", "tags": "0100001111100111010100100100001000100110110110111110111110110001001100001121112222212221222111221122212121111112122221121212122112112221121121211111111111111111111111111111", "positions_angstrom": [[1.488, 1.186, 7.054], [3.961, 1.124, 10.503], [5.208, 3.607, 6.398], [2.001, 6.512, 8.619], [0.108, 1.765, 7.748], [2.524, 10.424, 6.828], [8.636, 2.516, 11.088], [0.584, 9.863, 11.518], [2.057, 2.386, 15.41], [5.615, 0.197, 12.48], [7.93, 1.017, 13.302], [10.142, 4.735, 8.048], [2.964, 9.984, 8.347], [8.32, 7.352, 10.015], [4.475, 9.197, 10.006], [0.54, 9.407, 13.052], [0.076, 7.246, 5.254], [7.417, 4.04, 15.278], [6.92, 10.474, 6.266], [10.394, 6.233, 11.138], [5.449, 0.636, 6.6], [6.545, 5.991, 6.539], [4.126, 5.87, 11.522], [3.738, 6.014, 6.263], [5.057, 3.62, 8.014], [4.322, 2.637, 12.499], [7.717, 6.801, 5.784], [5.443, 2.107, 5.921], [2.614, 6.814, 5.43], [1.752, 9.341, 5.896], [2.369, 7.238, 9.961], [5.653, 4.68, 9.077], [9.348, 0.839, 7.239], [1.266, 7.563, 7.622], [7.604, 9.712, 11.17], [9.539, 5.99, 7.228], [3.376, 6.123, 7.848], [2.098, 9.498, 11.041], [7.505, 3.645, 11.398], [9.103, 8.836, 6.369], [7.184, 10.2, 12.691], [0.103, 1.797, 9.341], [10.342, 3.314, 7.268], [0.317, 0.976, 11.711], [5.198, 3.792, 13.202], [9.23, 7.217, 6.183], [4.273, 1.055, 12.15], [0.959, 7.284, 14.739], [4.644, 5.503, 10.032], [9.122, 4.768, 9.318], [10.227, 2.224, 10.867], [4.172, 0.146, 9.225], [3.24, 8.406, 10.702], [6.738, 3.305, 12.819], [6.514, 3.744, 10.107], [3.943, 3.172, 19.089], [8.956, 5.934, 10.476], [7.96, 9.428, 8.463], [0.513, 3.547, 11.285], [10.03, 9.328, 10.374], [6.523, 4.466, 5.972], [3.907, 4.44, 5.835], [3.986, 0.092, 6.08], [8.461, 8.989, 9.999], [1.427, 7.761, 6.006], [8.323, 10.082, 7.037], [5.173, 5.282, 12.582], [3.964, 7.458, 11.814], [5.176, 6.732, 6.072], [1.083, 5.178, 8.659], [6.45, 5.825, 8.19], [5.37, 0.556, 8.22], [7.513, 1.835, 20.642], [2.138, 2.913, 20.834], [7.446, 4.244, 22.924], [2.574, 0.105, 16.836], [5.705, 9.671, 19.504], [9.302, 2.922, 20.804], [7.446, 8.025, 24.302], [0.451, 6.778, 22.721], [3.946, 4.25, 22.933], [5.697, 5.36, 23.207], [3.944, 8.028, 24.308], [9.167, 0.402, 21.06], [5.696, 0.116, 23.215], [0.446, 4.249, 22.933], [9.196, 1.479, 24.695], [9.245, 4.78, 17.211], [2.195, 1.484, 24.702], [3.946, 2.78, 24.326], [5.696, 1.481, 24.693], [0.501, 6.979, 20.657], [7.412, 7.036, 20.54], [0.515, 5.656, 19.187], [2.196, 9.176, 24.739], [2.196, 3.928, 24.746], [2.235, 0.416, 20.978], [4.162, 0.55, 19.033], [9.192, 3.924, 24.744], [0.449, 9.503, 22.923], [3.938, 1.53, 22.74], [5.662, 0.372, 21.129], [2.194, 6.733, 24.686], [7.264, 8.458, 19.085], [7.444, 1.526, 22.738], [2.504, 4.317, 17.232], [7.79, 0.178, 15.987], [5.697, 5.661, 21.006], [7.485, 3.28, 19.151], [5.711, 4.302, 19.42], [7.596, 9.078, 13.796], [3.934, 6.779, 22.722], [7.653, 1.892, 15.022], [0.448, 8.026, 24.307], [5.698, 9.172, 24.734], [2.196, 0.122, 23.22], [7.446, 9.499, 22.916], [7.425, 7.544, 16.142], [1.633, 7.89, 17.907], [3.944, 9.503, 22.923], [8.961, 9.697, 19.128], [0.446, 2.779, 24.327], [3.926, 1.782, 20.654], [9.197, 6.729, 24.675], [0.438, 1.699, 20.57], [9.196, 5.36, 23.207], [2.196, 5.366, 23.211], [3.886, 7.095, 20.595], [4.151, 8.444, 18.738], [5.699, 3.926, 24.745], [9.11, 5.655, 21.001], [9.377, 8.148, 20.414], [5.694, 6.732, 24.673], [0.448, 1.531, 22.74], [7.446, 2.777, 24.323], [2.257, 5.639, 21.093], [0.465, 3.13, 18.865], [9.195, 9.169, 24.732], [4.805, 6.54, 16.19], [9.265, 4.381, 19.287], [9.198, 0.116, 23.216], [9.313, 8.964, 17.386], [7.444, 6.772, 22.719], [2.17, 4.329, 19.37], [1.586, 0.08, 14.618], [0.339, 4.32, 13.879], [2.751, 5.035, 11.739], [3.814, 5.802, 19.032], [5.598, 4.189, 17.362], [9.547, 2.434, 15.611], [8.604, 9.012, 15.571], [7.34, 0.487, 19.123], [2.124, 8.349, 15.206], [2.128, 8.19, 20.513], [0.434, 3.856, 15.965], [4.616, 3.985, 14.699], [4.051, 2.836, 16.407], [2.29, 9.831, 18.69], [3.126, 0.464, 13.172], [8.093, 5.15, 11.6], [7.329, 5.773, 18.936], [5.61, 1.779, 15.742], [7.162, 5.561, 16.499], [10.373, 10.307, 15.437], [5.604, 8.182, 20.912], [0.965, 5.141, 12.282], [1.291, 6.014, 15.769], [5.703, 2.881, 20.898], [9.922, 7.693, 14.93], [0.314, 0.284, 19.05], [3.117, 6.89, 16.966], [1.324, 6.722, 13.284]]}, "structure_after_r2SCAN": {"cell_angstrom": [10.5, 10.5, 30.0], "elements": "O O Si Si Si Si O Si O O O Si O O O O O O O O Si Si Si Si O O O O O O O Si O O O O O O Si O Si O O O Si Si Si Si O O Si Si Si O O O Si O O O O O O Si Si Si O O O O O O Hf O O O Hf O Hf O O Hf Hf O Hf O O O O Hf O Hf Hf O O O O O O O O O O O O O O O O Hf O O Hf Hf O Hf O O O O Hf Hf Hf O Hf Hf Hf Hf O O O O O O Hf O O O O Hf Hf O O Hf Pa O O O O O Nb O O O Pa O Pa Pa O O O O Pa O O Nb O O O O Pa O", "tags": "0100001111100111010100100100001000100110110110111110111110110001001100001121112222212221222111221122212121111112122221121212122112112221121121211111111111111111111111111111", "positions_angstrom": [[1.488, 1.186, 7.054], [3.955, 1.138, 10.48], [5.208, 3.607, 6.398], [2.001, 6.512, 8.619], [0.108, 1.765, 7.748], [2.524, 10.424, 6.828], [8.628, 2.488, 11.05], [0.593, 9.823, 11.47], [2.092, 2.358, 15.413], [5.643, 0.227, 12.442], [7.967, 1.011, 13.259], [10.142, 4.735, 8.048], [2.964, 9.984, 8.347], [8.302, 7.33, 10.017], [4.489, 9.199, 10.007], [0.637, 9.358, 13.007], [0.076, 7.246, 5.254], [7.434, 4.007, 15.179], [6.92, 10.474, 6.266], [10.399, 6.198, 11.099], [5.449, 0.636, 6.6], [6.545, 5.991, 6.539], [4.135, 5.872, 11.518], [3.738, 6.014, 6.263], [5.057, 3.62, 8.014], [4.308, 2.639, 12.441], [7.717, 6.801, 5.784], [5.443, 2.107, 5.921], [2.614, 6.814, 5.43], [1.752, 9.341, 5.896], [2.379, 7.228, 9.965], [5.653, 4.68, 9.077], [9.348, 0.839, 7.239], [1.266, 7.563, 7.622], [7.62, 9.725, 11.127], [9.539, 5.99, 7.228], [3.376, 6.123, 7.848], [2.108, 9.512, 10.966], [7.506, 3.621, 11.364], [9.103, 8.836, 6.369], [7.204, 10.211, 12.635], [0.11, 1.752, 9.337], [10.342, 3.314, 7.268], [0.267, 0.917, 11.702], [5.197, 3.767, 13.162], [9.23, 7.217, 6.183], [4.29, 1.057, 12.104], [0.99, 7.258, 14.604], [4.684, 5.534, 10.04], [9.108, 4.752, 9.304], [10.212, 2.174, 10.849], [4.172, 0.146, 9.225], [3.251, 8.403, 10.69], [6.723, 3.265, 12.772], [6.512, 3.729, 10.09], [3.946, 3.136, 18.872], [8.947, 5.913, 10.462], [7.96, 9.428, 8.463], [0.517, 3.486, 11.264], [10.039, 9.272, 10.346], [6.523, 4.466, 5.972], [3.907, 4.44, 5.835], [3.986, 0.092, 6.08], [8.465, 8.963, 9.974], [1.427, 7.761, 6.006], [8.323, 10.082, 7.037], [5.161, 5.279, 12.602], [3.959, 7.459, 11.82], [5.176, 6.732, 6.072], [1.083, 5.178, 8.659], [6.45, 5.825, 8.19], [5.37, 0.556, 8.22], [7.506, 1.837, 20.441], [2.142, 2.912, 20.635], [7.446, 4.264, 22.721], [2.597, 0.024, 16.711], [5.72, 9.667, 19.317], [9.309, 2.932, 20.601], [7.447, 8.045, 24.1], [0.452, 6.798, 22.519], [3.947, 4.27, 22.731], [5.697, 5.38, 23.004], [3.945, 8.048, 24.106], [9.165, 0.42, 20.86], [5.697, 0.136, 23.013], [0.447, 4.269, 22.73], [9.196, 1.499, 24.493], [9.239, 4.771, 17.056], [2.196, 1.504, 24.5], [3.946, 2.8, 24.124], [5.697, 1.501, 24.49], [0.512, 6.979, 20.458], [7.433, 7.048, 20.348], [0.526, 5.639, 19.006], [2.197, 9.196, 24.537], [2.197, 3.948, 24.543], [2.241, 0.413, 20.76], [4.156, 0.515, 18.857], [9.193, 3.944, 24.542], [0.45, 9.523, 22.72], [3.939, 1.551, 22.537], [5.678, 0.393, 20.928], [2.195, 6.754, 24.484], [7.284, 8.466, 18.914], [7.445, 1.546, 22.535], [2.532, 4.355, 17.078], [7.857, 0.155, 15.93], [5.701, 5.686, 20.823], [7.475, 3.286, 18.98], [5.704, 4.317, 19.259], [7.6, 9.067, 13.721], [3.935, 6.799, 22.52], [7.697, 1.883, 14.979], [0.449, 8.046, 24.105], [5.699, 9.192, 24.532], [2.197, 0.142, 23.018], [7.447, 9.519, 22.714], [7.528, 7.514, 16.01], [1.728, 7.849, 17.785], [3.945, 9.523, 22.72], [8.973, 9.706, 18.933], [0.446, 2.799, 24.125], [3.936, 1.775, 20.458], [9.198, 6.749, 24.472], [0.428, 1.707, 20.366], [9.197, 5.38, 23.004], [2.196, 5.386, 23.009], [3.918, 7.1, 20.408], [4.171, 8.405, 18.588], [5.7, 3.946, 24.543], [9.113, 5.676, 20.8], [9.412, 8.164, 20.215], [5.695, 6.752, 24.471], [0.448, 1.551, 22.538], [7.447, 2.797, 24.121], [2.261, 5.648, 20.898], [0.472, 3.131, 18.645], [9.195, 9.189, 24.53], [4.92, 6.579, 16.043], [9.258, 4.389, 19.097], [9.198, 0.136, 23.013], [9.404, 8.901, 17.252], [7.445, 6.792, 22.516], [2.174, 4.335, 19.201], [1.65, 0.02, 14.563], [0.393, 4.297, 13.83], [2.779, 4.99, 11.681], [3.842, 5.771, 18.879], [5.581, 4.221, 17.212], [9.586, 2.426, 15.557], [8.678, 9.009, 15.437], [7.345, 0.492, 18.925], [2.171, 8.299, 15.094], [2.143, 8.201, 20.365], [0.477, 3.838, 15.907], [4.606, 3.884, 14.664], [4.084, 2.76, 16.381], [2.292, 9.78, 18.595], [3.153, 0.442, 13.115], [8.099, 5.12, 11.598], [7.311, 5.775, 18.747], [5.691, 1.756, 15.761], [7.134, 5.569, 16.346], [10.392, 10.278, 15.304], [5.626, 8.203, 20.741], [0.987, 5.094, 12.207], [1.306, 6.012, 15.662], [5.683, 2.897, 20.715], [9.956, 7.666, 14.763], [0.335, 0.272, 18.876], [3.17, 6.82, 16.786], [1.401, 6.689, 13.17]]}, "run_times": ["melt and quench of 2 cells with the learned potential PET-MAD, 64 runs (172 atoms): 2,257 to 5,533 s each on 4 vCPUs (AMD EPYC, Intel Xeon).", "r²SCAN relaxation, 128 runs (172 atoms): 308 to 2,374 s each on 16 vCPUs (AMD EPYC, Intel Xeon).", "HSE06 single point, 4 runs (172 atoms): 555 to 691 s each on 16 vCPUs (AMD EPYC)."]}